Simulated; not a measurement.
{"formula": "C2H8Co3O10S2", "space_group": "P2_1/c", "property": "band gap and magnetic moments under pressure", "method": {"name": "r²SCAN+rVV10, from cells of slightly less and more volume with the shape and atoms relaxed, at 0 K", "program": "dft", "known_error": "In our tests of r²SCAN on nine mostly stiff crystals without moments, the gap's dE/d ln V was on average 1.0 eV from the measured one and its dE/dP 7 meV per GPa, though a soft crystal's error per GPa can be many times that, and those tests say nothing of a magnet's slopes."}, "notes": ["The remaining notes are on the crystal's structure and ground state.", "Without a U, the gap in r²SCAN+rVV10 of a compound with moments on an open d shell can be several times too narrow.", "r²SCAN+rVV10 can choose the wrong magnetic order, or give one to a crystal that really has none."], "values": {"gap_slope_with_pressure_meV_per_GPa": -26.7, "gap_slope_with_log_volume_eV": 1.12, "least_direct_gap_slope_with_log_volume_eV": 1.08, "log_moment_slope_with_log_volume": 0.02, "hydrostatic_bulk_modulus_GPa": 41.9}, "structure": {"cell": {"a": 8.928, "b": 5.148, "c": 9.96, "beta": 92.66}, "sites": [["Co", "2a", 0, 0, 0], ["Co", "4e", 0.0823, 0.0228, 0.3599], ["H", "4e", 0.1573, 0.7323, 0.6709], ["H", "4e", 0.1955, 0.1532, 0.5948], ["H", "4e", 0.4178, 0.5217, 0.6328], ["H", "4e", 0.4922, 0.2712, 0.0664], ["C", "4e", 0.4976, 0.5597, 0.4305], ["O", "4e", 0.0582, 0.6585, 0.6823], ["O", "4e", 0.0963, 0.16, 0.552], ["O", "4e", 0.211, 0.6478, 0.4205], ["O", "4e", 0.2945, 0.2192, 0.3457], ["O", "4e", 0.3361, 0.6009, 0.2082], ["S", "4e", 0.3227, -0.0009, 0.8442]], "relaxed_in": "r²SCAN+rVV10", "starting_structure": "a measured one from the Crystallography Open Database"}, "ground_state": {"method": "r²SCAN+rVV10", "program": "dft", "energy_above_hull_meV_per_atom": 152, "band_gap_eV": 1.35, "magnetic_order": "antiferromagnetic"}, "notes_on_the_results": {"notes": ["With 2% less and more volume (steps of 0.02 in ln V), and the shape and atoms relaxed, in the same magnetic order, the pressure changes by +0.90 and −0.78 GPa, which is a bulk modulus of 41.9 GPa. Each 1% of volume changes a by 0.47%, b by 0.32% and c by 0.23%, and the angles too.", "The r²SCAN+rVV10 gap changes by −23 meV when squeezed and by +22 meV when stretched, so dE/d ln V is 1.12 eV and dE/dP is −26.7 meV per GPa.", "The least direct gap changes by −22 meV when squeezed and by +21 meV when stretched, so its dE/d ln V is 1.08 eV and its dE/dP is −25.9 meV per GPa.", "The integral of the spin density's size, which is 0.35 μB per atom, changes by −0.05% when squeezed and by +0.04% when stretched, so d ln m/d ln V is 0.02."]}, "run_times": {"this_property": ["r²SCAN+rVV10 relaxation in a fixed cell, 9 runs (50 atoms, 90 k-points, spin-polarised): from 1.9 min (2 steps) to 5.4 min (8 steps) on 16 vCPUs (AMD EPYC), summing to 34 min.", "r²SCAN+rVV10 single point with band energies, 3 runs (50 atoms, 90 k-points, bands at 45 k-points, spin-polarised): 74 to 82 s each on 16 vCPUs (AMD EPYC), summing to 3.8 min.", "Together these used 10 vCPU-hours."]}}